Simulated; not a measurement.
{"formula": "LaNiAgSi2", "space_group": "P4/nmm", "property": "optical response and colour of a metal", "method": {"name": "r²SCAN", "program": "dft", "known_error": "In our tests on 21 metals, its reflectance near 633 nm missed the measured one by 4 percentage points in the median, but by 19 to 28 in copper, TiN and AuAl₂, and in an earlier test by 38 in VN."}, "notes": ["The spectrum is that of independent particles, without local fields or spin–orbit coupling. The free electrons' damping isn't calculated, but taken as 0.1 eV. The transitions between bands are smeared by 0.1 eV, and their lifetimes, which would smooth peaks and dips, are left out.", "A reflectance is a flat surface's at normal incidence, and the colour is that of its mirror reflection in daylight. They and ε are means over polarisations. The film is free-standing and has that mean ε, and the sunlight is AM1.5G. The sphere is far smaller than the wavelength, and a value for a range is a mean over photon energy.", "r²SCAN puts the filled d bands of Ag too high, so any transitions from them begin too low, in a true metal by some tenths of an eV. r²SCAN misplaces the f levels of La, so the transitions from or to them are unreliable.", "The lowest plasmon is taken as the first energy at which ε₁ rises through zero with an ε₂ under 2, or under 5 if that zero is sharp. The strongest peak of energy loss can lie far higher. Over 8 eV ε₁ often grazes zero, so the plasmon can be many eV wide, and another zero could have counted. Its energy hasn't been tested against measurement."], "values": {"unscreened_plasma_energy_of_free_electrons_eV": 4.52, "least_unscreened_plasma_energy_over_polarisations_eV": 2.91, "polarisation_of_plasmon_and_onset": "across c", "lowest_plasmon_eV": 14.9, "interband_onset_eV": null, "reflectance_percent": {"450 nm": 47, "550 nm": 45, "633 nm": 50, "650 nm": 50}, "permittivity_at_633_nm": {"ε1": -0.01, "ε2": 16}, "interband_ε2": {"0.5 eV": 45, "0.75 eV": 25, "1 eV": 21, "1.25 eV": 22, "1.5 eV": 18, "2 eV": 15, "3 eV": 11, "5 eV": 9.1}, "plasmonic_quality_−ε1/ε2_at_633_nm": 0.0, "colour_CIELAB": {"L*": 74, "a*": 4, "b*": 0, "C*": 4}, "sunlight_absorbed_by_an_opaque_piece_percent": 46, "daylight_through_a_10_nm_film_percent": 32, "width_of_hyperbolic_range_eV": 0.0, "absorption_of_a_small_sphere_in_water_um2_per_um3": {"400 to 700 nm": 18, "700 to 1350 nm": 7.2}, "mean_interband_ε2_from_800_to_2500_nm": 24}, "structure": {"origin_choice": 2, "cell": {"a": 4.202, "c": 10.065}, "sites": [["La", "2c", 0.25, 0.25, 0.266], ["Ni", "2c", 0.25, 0.25, 0.6084], ["Ag", "2a", 0.75, 0.25, 0], ["Si", "2b", 0.75, 0.25, 0.5], ["Si", "2c", 0.25, 0.25, 0.8403]], "relaxed_in": "r²SCAN", "starting_structure": "a guess, made by putting other elements into a known structure and scaling its cell"}, "ground_state": {"method": "r²SCAN", "program": "dft", "energy_above_hull_meV_per_atom": 17, "magnetic_order": "none"}, "notes_on_the_results": {"notes": ["The free electrons' plasma energy is 4.52 eV (5.1 across c and 2.9 along c). The plasmon is given for light polarised across c, where the crystal conducts best. That polarisation's ε₁ first rises through zero at 1.46 eV, but with an ε₂ of 16 that is too damped to count as a plasmon. The lowest zero that is sharp, or has little loss, is the plasmon at 14.90 eV.", "For light polarised across c, the ε₂ of the transitions between bands is already over 1 at 0.3 eV, the lowest energy that is looked at, so no onset is given. A clear window, in which it stays under 1 just above the plasmon, is looked for only where the plasmon lies under 5 eV.", "At 633 nm, by axis, ε is 0.63 + 17i across c and −1.3 + 15i along c.", "The absorption of a small sphere of it in water has no strong, clear peak between 0.5 and 5 eV, but rises to 52 μm² per μm³ by 5 eV. The sphere's plasmon needs ε₁ near −3.5 and a small ε₂.", "From 4.81 eV to 6.36 eV, ε₁ is negative for one polarisation and positive for another, and that is the widest of several such stretches. But to count as hyperbolic it has to be larger in size than ε₂ in both, and no such range is 0.05 eV wide. Within that stretch it comes nearest at 4.96 eV, where ε is −1.1 + 10i across c and 0.79 + 7.4i along c."]}, "run_times": {"this_property": ["r²SCAN single point with independent-particle optics (10 atoms, 300 k-points, 75-point k-mesh for the optics, 145 bands, k·p interpolation between the k-points): 80 s on 4 vCPUs (Intel Xeon)."]}}